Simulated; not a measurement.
{"formula": "Cu2HfTe3", "space_group": "C2/m", "property": "point defect", "of": {"defect": "interstitial Te"}, "method": {"name": "HSE06 supercell at one k-point, with the atoms held where r²SCAN left them after a search in PBEsol, and corrected for its size", "program": "VASP 6.6.1, with our DFT code for the band gap and the permittivities, and pydefect 0.10.1 for the correction", "known_error": "This sort of defect wasn't checked systematically, but donors' levels deeper than 0.1 eV were 0.3 eV from measured ones on average, and anion vacancies' 0.5 eV."}, "notes": ["Charges from 0 to −2 were calculated, in a supercell of 48 atoms whose images lie 11.0 Å apart. There, at one mean-value k-point, away from Γ, VASP relaxed nine defect structures with PBEsol, and then, with r²SCAN, the best at each charge that the defect held. A relaxation stops, often at its first step in the second functional, once it is predicted to gain under 4 meV more in the first or 8 meV in the second, and that gain is counted. One that runs out of steps may have up to 50 meV left. The size correction (after Kumagai and Oba) uses a static permittivity of 11 to 22 by axis, from our DFT code's perturbation theory with r²SCAN. That functional gives this crystal a direct gap of only 0.42 eV, so the permittivity is a rough one, from a coarse k-mesh that avoids the points of high symmetry.", "Only its likeliest places were calculated, so a lower one may have been missed. Only the nearest neighbours are listed, so longer bonds may be left out.", "The remaining notes are on the crystal's structure and ground state.", "The ground state's two gaps alone don't show whether spin–orbit coupling has inverted the bands.", "r²SCAN puts Cu's and Ag's filled d levels too high, so such a compound's gap is typically 0.6 to 1.1 eV too narrow, and can close."], "structure": {"cell": {"a": 20.421, "b": 4.079, "c": 7.314, "beta": 98.89}, "sites": [["Cu", "4i", 0.0487, 0, 0.1492], ["Cu", "4i", 0.2859, 0, 0.5752], ["Hf", "4i", 0.3535, 0, 0.9469], ["Te", "4i", 0.0807, 0, 0.8226], ["Te", "4i", 0.2496, 0, 0.2176], ["Te", "4i", 0.4152, 0, 0.6389]], "relaxed_in": "r²SCAN", "starting_structure": "a measured one from the Crystallography Open Database"}, "values": {"host_band_gap_eV": 0.55, "stable_charges": [0], "further_charges_may_be_stable": true, "transition_levels": []}, "ground_state": {"method": "r²SCAN", "program": "our DFT code", "energy_above_hull_meV_per_atom": 0, "magnetic_order": "none"}, "notes_on_the_results": {"notes": ["VASP then ran HSE06 on two of the defect's structures and on the perfect cell, with the atoms held. Those are the states that were stable in r²SCAN or might become so, and the hybrid hasn't tested any other charge. The valence-band top is the perfect cell's highest level, moved by r²SCAN's step from its k-point to the true top, and the gap of 0.5 eV is HSE06's by our DFT code. These values leave out spin–orbit coupling, which narrows the ground state's gap by 0.10 eV.", "The defect is neutral at every Fermi level, with no level found in the gap. No positive state was found to be stable in the gap. No negative state was found to be stable in the gap (though the crossing (0/−1) lies only 0.49 eV inside the conduction band).", "Counting from the valence-band top, the study from r²SCAN's energies, in the same gap, has no level in the gap.", "At a charge of 0, it has 2 Cu at 2.54 to 2.71 Å, 2 Hf at 2.77 to 2.81 Å and 1 Te at 2.78 Å, and one Cu atom has moved 1.8 Å away from it.", "No run was made at a positive charge, since the search stops where PBEsol shows no level of the defect's own for more holes, so such a state isn't ruled out."]}, "run_times": {"this_property": ["Our DFT code, r²SCAN single point (12 atoms, 36 k-points): 8 s on 4 vCPUs (AMD EPYC 9R45).", "Our DFT code, HSE06 single point with band energies, 3 runs (12 atoms, 64 k-points): from 3.5 min (bands at 3 k-points) to 6.2 min (bands at 10 k-points) on 16 vCPUs (AMD EPYC), summing to 15 min.", "Our DFT code, HSE06 single point (12 atoms, 64 k-points): 3.0 min on 16 vCPUs (AMD EPYC).", "Our DFT code, r²SCAN single point with band energies (12 atoms, 80 k-points, bands at 4 k-points): 13 s on 4 vCPUs (Intel Xeon 6975P-C).", "Our DFT code, r²SCAN DFPT permittivity and Born charges with their ground state (12 atoms, 36 k-points): 3.2 min on 16 vCPUs (AMD EPYC).", "Our DFT code, r²SCAN DFPT Γ-point phonons with their ground state (12 atoms, 36 k-points): 29 min on 16 vCPUs (Intel Xeon).", "pydefect, finite-size charge corrections, 7 runs: 2 to 3 s each on 4 vCPUs (AMD EPYC), summing to 19 s.", "Its runs, timed or not, include those on the perfect crystal, and the semilocal search for the defect's structures."]}}